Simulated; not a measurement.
{"formula": "Sr6Y2Ga4O15", "space_group": "C2", "property": "Seebeck coefficient against doping and temperature", "of": {"carriers": "electrons"}, "method": {"name": "Boltzmann equation at a constant relaxation time, on r²SCAN's bands with spin–orbit coupling", "program": "The DFT code and BoltzTraP2 26.3.1", "known_error": "In our only tests with gaps over 1 eV in r²SCAN, on three oxides and TiCoSb, whose gaps reach 2.2 eV, it fell short of all 14 measured coefficients, typically by a third. Our checks add no k-points between the lines that a note describes, so a value can occasionally be off by several times what they show, above all where many bands cross near an edge, as in a supercell."}, "notes": ["Each mass is that of one parabolic band with as many electrons and the same conductivity or Seebeck coefficient.", "The values without an axis are for grains of all orientations side by side. In so low a symmetry the axes are the conductivity's principal ones, which are found anew at each doping and temperature.", "While one sign of carrier conducts, the coefficient depends on how the relaxation time changes with energy, and not on its length. The second set of values has scattering in proportion to the density of states, which in doped crystals missed measurements by more, nearly always falling short, and sometimes had the wrong sign.", "The highest power factor is sought among the dopings of 10¹⁷ to 10²¹ per cm³ that give the coefficient the carriers' own sign, and leave the Fermi level within 0.5 eV of the gap.", "Doping only moves the Fermi level in the static crystal's bands, which is crude at 10²¹ per cm³. Phonon drag and polarons are left out, and whether the crystal can be so doped or so heated isn't calculated.", "The remaining notes are on the crystal's structure and ground state.", "The gap in r²SCAN is typically 20 to 30% too narrow, by our tests."], "caution": "Some of these results are doubtful; see the notes after them.", "structure": {"cell": {"a": 17.705, "b": 5.808, "c": 7.825, "beta": 90.61}, "sites": [["Sr", "2a", 0, 0, 0], ["Sr", "2b", 0, 0.9406, 0.5], ["Sr", "4c", 0.1581, 0.5839, 0.97], ["Sr", "4c", 0.1764, 0.562, 0.503], ["Y", "4c", 0.1569, 0.0553, 0.2458], ["Ga", "4c", 0.0124, 0.51, 0.2348], ["Ga", "4c", 0.1898, 0.0695, 0.7585], ["O", "2a", 0, 0.5402, 0], ["O", "4c", 0.0404, 0.2116, 0.2696], ["O", "4c", 0.0738, 0.6372, 0.6862], ["O", "4c", 0.0919, 0.718, 0.2659], ["O", "4c", 0.1356, 0.0378, 0.9558], ["O", "4c", 0.1631, 0.0563, 0.5302], ["O", "4c", 0.2331, 0.3515, 0.2222], ["O", "4c", 0.2378, 0.3517, 0.7705]], "relaxed_in": "r²SCAN", "starting_structure": "a guess, made by putting other elements into another crystal's structure, and relaxing or resizing it with learned potentials"}, "values": {"net_doping_per_cm3": [1e+18, 1e+19, 1e+20, 1e+21], "seebeck_coefficient_microvolt_per_K": {"300 K": [-382, -194, -59, null], "600 K": [-473, -278, -110, null], "900 K": [-527, -330, -150, null]}, "seebeck_coefficient_with_scattering_by_density_of_states_microvolt_per_K": {"300 K": [-337, -153, -36, null], "600 K": [-424, -231, -72, null], "900 K": [-475, -279, -104, null]}, "seebeck_coefficient_by_axis_microvolt_per_K": {"best conducting": {"300 K": [-382, -194, -59, null], "600 K": [-473, -278, -110, null], "900 K": [-527, -330, -150, null]}, "second": {"300 K": [-383, -194, -60, null], "600 K": [-474, -279, -111, null], "900 K": [-528, -332, -152, null]}, "third": {"300 K": [-382, -194, -59, null], "600 K": [-472, -278, -109, null], "900 K": [-526, -329, -148, null]}}, "conductivity_over_relaxation_time_1e18_per_ohm_m_s": {"300 K": [0.065, 0.65, 6.0, null], "600 K": [0.063, 0.62, 5.9, null], "900 K": [0.06, 0.6, 5.7, null]}, "conductivity_over_relaxation_time_by_axis_1e18_per_ohm_m_s": {"best conducting": {"300 K": [0.068, 0.67, 6.3, null], "600 K": [0.065, 0.65, 6.1, null], "900 K": [0.062, 0.62, 5.9, null]}, "second": {"300 K": [0.066, 0.65, 6.1, null], "600 K": [0.064, 0.63, 6.0, null], "900 K": [0.061, 0.61, 5.8, null]}, "third": {"300 K": [0.062, 0.61, 5.7, null], "600 K": [0.059, 0.59, 5.6, null], "900 K": [0.057, 0.56, 5.4, null]}}, "fermi_level_above_the_conduction_band_bottom_eV": {"300 K": [-0.05, 0.02, 0.17, null], "600 K": [-0.15, -0.03, 0.16, null], "900 K": [-0.28, -0.1, 0.14, null]}, "conductivity_mass_in_electron_masses": {"300 K": [0.43, 0.44, 0.47, null], "600 K": [0.45, 0.45, 0.48, null], "900 K": [0.47, 0.47, 0.49, null]}, "seebeck_mass_in_electron_masses": {"300 K": [0.42, 0.42, 0.43, null], "600 K": [0.43, 0.43, 0.44, null], "900 K": [0.43, 0.43, 0.44, null]}, "highest_power_factor_over_relaxation_time_1e10_W_per_m_K2_s": {"300 K": 2.7, "600 K": 7.3, "900 K": 13}, "doping_at_that_power_factor_per_cm3": {"300 K": 3e+19, "600 K": 7e+19, "900 K": 1e+20}, "seebeck_coefficient_at_that_power_factor_microvolt_per_K": {"300 K": -129, "600 K": -136, "900 K": -140}, "gap_of_these_bands_eV": 4.24}, "ground_state": {"method": "r²SCAN", "program": "dft", "energy_above_hull_meV_per_atom": 0, "magnetic_order": "none"}, "notes_on_the_results": {"notes": ["The bands have a gap of 4.24 eV, against a gap of 4.24 eV without spin–orbit coupling.", "Within 0.3 eV of their bottom, the conduction bands have minima at Γ (one valley).", "The sums count the calculated bands' states within 1.2 eV of the band edges, with BoltzTraP2's limit on the Fermi function's argument (fd._FD_XMAX) set to 60. For the second set, our script finds the mean squared velocity at each energy in bins of 0.005 meV, on up to eight randomly shifted k-meshes.", "BoltzTraP2 interpolated the bands from 380 k-points that symmetry leaves distinct, and misses further points near the edges by about 1 meV. The crystal's lattice planes lie up to 8.9 Å apart, so each k-point near a band edge was put on a line of 16 across the zone, at right angles to those planes. As a check, the sums were repeated with lines of half as many, and with a Fourier series that is smoother from one line to the next, each time with other random shifts. That changes the given tables of Seebeck coefficients and conductivities by 1% or less, with a coefficient's size taken as at least 86 μV/K and at most 500.", "A null Seebeck coefficient at one doping is where the Fermi level would lie over 0.5 eV beyond the gap, which wasn't calculated."]}, "run_times": {"this_property": ["r²SCAN+SOC single point with band energies, 3 runs (27 atoms, 24 k-points): from 50 s (bands at 36 k-points) to 1.9 min (bands at 59 k-points) on 16 vCPUs, summing to 4.0 min.", "r²SCAN+SOC single point with band energies, 2 runs (27 atoms, 24 k-points, bands at 140 k-points): 3.4 to 3.9 min each on 16 vCPUs (Intel Xeon).", "BoltzTraP2, band interpolation and Boltzmann transport, 3 runs (27 atoms, 50 bands): from 56 s (380 irreducible k-points) to 76 s (250 irreducible k-points) on 4 vCPUs (Intel Xeon), summing to 3.4 min.", "BoltzTraP2, band interpolation and search for valleys (27 atoms, 50 bands, 106 irreducible k-points): 4 s on 4 vCPUs (AMD EPYC).", "Together these used 3.2 vCPU-hours."]}}